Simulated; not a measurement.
{"formula": "Mg2ScWO6", "space_group": "P1", "property": "band gap", "method": {"name": "HSE06, without phonons or spin–orbit coupling", "program": "dft", "known_error": "In our one test on a magnet of a 4d or 5d metal HSE06's gap was about 2 eV wider than the measured one, and in 44 magnetic insulators of 3d metals it missed by 0.7 eV on average."}, "notes": ["Those differ slightly, which adds to the error of any difference between the runs, and can by itself fail a check.", "Whether the gap is direct is judged in the zone of the magnetic cell, which is twice as large as the crystal's primitive cell and folds its bands.", "Spin–orbit coupling, which is left out, may change this gap.", "An atomic sphere holds only a third to three quarters of a 4d or 5d ion's spin.", "The remaining notes are on the crystal's structure and ground state.", "The gap in r²SCAN+U may be too narrow, but a U on Mo or W can also open a gap in a crystal that is really a metal.", "The magnetic orders were compared without spin–orbit coupling, which is strong on W, and can change which is lowest.", "r²SCAN+U can choose the wrong magnetic order, or give one to a crystal that really has none.", "A U can give moments to a compound with one d electron that really has none, as it does the metal SrVO₃, and VO₂, whose ions really pair."], "caution": "Some of these results are doubtful; see the notes after them.", "values": {"band_gap_eV": 1.75, "gap_type": "indirect, but nearly direct", "least_direct_gap_eV": 1.77, "band_gap_with_spin_orbit_eV": null, "sizes_of_the_largest_moments_within_atomic_spheres_μB": {"W": 0.4}}, "structure": {"cell": {"a": 5.166, "b": 5.197, "c": 5.532, "alpha": 62.14, "beta": 62.84, "gamma": 60.59}, "sites": [["Mg", "1a", 0, 0, 0], ["Mg", "1a", 0.5027, 0.4853, 0.504], ["Sc", "1a", 0.2915, 0.2808, 0.1383], ["W", "1a", 0.7934, 0.7929, 0.6193], ["O", "1a", 0.056, 0.696, 0.818], ["O", "1a", 0.1793, 0.5836, 0.3327], ["O", "1a", 0.4081, 0.0714, 0.8177], ["O", "1a", 0.5933, 0.8849, 0.3381], ["O", "1a", 0.683, 0.4103, 0.8231], ["O", "1a", 0.8912, 0.1808, 0.3277]], "relaxed_in": "r²SCAN+U (U = 3 eV on W)", "starting_structure": "a calculated one from the Alexandria database"}, "ground_state": {"method": "r²SCAN+U", "program": "dft", "energy_above_hull_meV_per_atom": 57, "band_gap_eV": 1.78, "band_gap_with_spin_orbit_eV": 1.67, "magnetic_order": "antiferromagnetic"}, "notes_on_the_results": {"notes": ["HSE06 can hold up moments and open a false gap in a compound of a 4d or 5d metal that is really a metal, as many ruthenates and molybdates are.", "HSE06 with spin–orbit coupling isn't set up here for magnets. The change that the coupling makes in r²SCAN+U would leave a gap of 1.64 eV, but what it does to this partly filled shell there needn't hold in HSE06.", "The remaining notes are on the crystal's structure and ground state.", "The lowest calculated mixture of competing phases rests on the fitted energy of W, with which that metal's compounds are usually off by 0.1 eV for each of its atoms, and seldom by over 0.3. Alloys and other metal-rich compounds of W are left out in r²SCAN+U, and one of them might lower the mixture."]}, "run_times": {"this_property": ["HSE06 single point with band energies (20 atoms, 32 k-points, bands at 2 k-points, spin-polarised): 68 s on 16 vCPUs (AMD EPYC).", "PBEsol+U single point, 2 runs (20 atoms, 12 k-points, spin-polarised): 8 to 10 s each on 4 vCPUs (AMD EPYC).", "PBEsol+U search for the lowest filling of the orbitals (20 atoms, 12 k-points, spin-polarised, light settings): 44 s on 4 vCPUs (AMD EPYC).", "HSE06 single point with band energies (20 atoms, 32 k-points, bands at 2 k-points, spin-polarised): 4.2 min on 16 vCPUs (AMD EPYC).", "Together these used 89 vCPU-minutes."]}}